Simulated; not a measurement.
{"formula": "Ni(H2PO4)2·2H2O", "space_group": "P2_1/c", "property": "infrared spectrum", "method": {"name": "r²SCAN+U+rVV10 (U = 2.4 eV on Ni), from the harmonic vibrations at Γ and the Born charges, with those charges from Berry phases, and with the electronic permittivity in HSE06", "program": "dft", "known_error": "In our tests of r²SCAN on 200 measured infrared and Raman lines of 41 crystals, half of the frequencies were within 1.6% and nine in ten within 7%, soft ones worst, but no intensity was compared with a measurement; none of those tests was on a magnet."}, "notes": ["In our tests HSE06's electronic permittivity was 5% below the measured one in MnO, and 7 to 25% below PBEsol+U's in four oxides.", "By symmetry, the optical modes are 30Ag + 30Bg, seen in Raman spectra alone; and 32Au + 31Bu, seen in infrared spectra alone.", "Only a few kinds of bond are examined in naming a mode's motion, so it may also stretch others.", "The lines are at their harmonic, transverse frequencies. Stability away from Γ wasn't calculated. Intensities are areas, averaged over directions and for a mole of the formula as it's written. A relative one has the largest as 100, and is null where symmetry forbids the line. Brackets give the direction of the field that is absorbed. Only the main shares of the kinetic energy are given.", "The remaining notes are on the crystal's structure and ground state.", "In our tests on oxides of divalent Mn or Ni, the gap in r²SCAN with a U was mostly too narrow, by up to 1.8 eV.", "r²SCAN+U+rVV10 can choose the wrong magnetic order, or give one to a crystal that really has none."], "caution": "Some of these results are doubtful; see the notes after them.", "values": {"infrared_active_lines": 63, "strongest_line_cm-1": 3036, "its_intensity_km_per_mol": 5218, "total_intensity_km_per_mol": 27517, "highest_polar_longitudinal_frequency_cm-1": 3410, "lines": [{"frequency_cm-1": 77, "symmetry": "Ag", "relative_intensity": null, "raman_active": true, "kinetic_energy": "O 77%, P 21%", "motion": "shifts H₂PO₄ groups"}, {"frequency_cm-1": 87, "symmetry": "Au (∥ b)", "relative_intensity": 0, "raman_active": false, "kinetic_energy": "O 79%"}, {"frequency_cm-1": 89, "symmetry": "Bg", "relative_intensity": null, "raman_active": true, "kinetic_energy": "O 72%, P 26%", "motion": "shifts H₂PO₄ groups"}, {"frequency_cm-1": 91, "symmetry": "Ag", "relative_intensity": null, "raman_active": true, "kinetic_energy": "O 73%, P 26%", "motion": "shifts H₂PO₄ groups"}, {"frequency_cm-1": 92, "symmetry": "Bu (⊥ b)", "relative_intensity": 0, "raman_active": false, "kinetic_energy": "O 89%", "motion": "turns H₂PO₄ groups"}, {"frequency_cm-1": 102, "symmetry": "Bu (⊥ b)", "relative_intensity": 0, "raman_active": false, "kinetic_energy": "O 80%"}, {"frequency_cm-1": 103, "symmetry": "Bg", "relative_intensity": null, "raman_active": true, "kinetic_energy": "O 92%", "motion": "turns H₂PO₄ groups"}, {"frequency_cm-1": 107, "symmetry": "Au (∥ b)", "relative_intensity": 0, "raman_active": false, "kinetic_energy": "O 66%, Ni 26%"}, {"frequency_cm-1": 114, "symmetry": "Ag", "relative_intensity": null, "raman_active": true, "kinetic_energy": "O 87%"}, {"frequency_cm-1": 123, "symmetry": "Au (∥ b)", "relative_intensity": 0, "raman_active": false, "kinetic_energy": "O 69%, P 17%"}, {"frequency_cm-1": 137, "symmetry": "Bg", "relative_intensity": null, "raman_active": true, "kinetic_energy": "O 93%", "motion": "turns H₂PO₄ groups"}, {"frequency_cm-1": 147, "symmetry": "Ag", "relative_intensity": null, "raman_active": true, "kinetic_energy": "O 87%", "motion": "turns H₂PO₄ groups"}, {"frequency_cm-1": 153, "symmetry": "Au (∥ b)", "relative_intensity": 0, "raman_active": false, "kinetic_energy": "O 51%, Ni 47%"}, {"frequency_cm-1": 156, "symmetry": "Bu (⊥ b)", "relative_intensity": 0, "raman_active": false, "kinetic_energy": "O 68%, Ni 24%"}, {"frequency_cm-1": 168, "symmetry": "Bg", "relative_intensity": null, "raman_active": true, "kinetic_energy": "O 70%, P 27%", "motion": "shifts H₂PO₄ groups"}, {"frequency_cm-1": 172, "symmetry": "Au (∥ b)", "relative_intensity": 0, "raman_active": false, "kinetic_energy": "Ni 50%, O 45%"}, {"frequency_cm-1": 175, "symmetry": "Ag", "relative_intensity": null, "raman_active": true, "kinetic_energy": "O 86%"}, {"frequency_cm-1": 184, "symmetry": "Bu (⊥ b)", "relative_intensity": 0, "raman_active": false, "kinetic_energy": "O 49%, Ni 36%"}, {"frequency_cm-1": 196, "symmetry": "Au (∥ b)", "relative_intensity": 0, "raman_active": false, "kinetic_energy": "O 49%, Ni 30%, P 19%"}, {"frequency_cm-1": 209, "symmetry": "Bu (⊥ b)", "relative_intensity": 0, "raman_active": false, "kinetic_energy": "Ni 85%"}, {"frequency_cm-1": 209, "symmetry": "Bg", "relative_intensity": null, "raman_active": true, "kinetic_energy": "O 85%"}, {"frequency_cm-1": 213, "symmetry": "Bu (⊥ b)", "relative_intensity": 1, "raman_active": false, "kinetic_energy": "O 62%, Ni 27%"}, {"frequency_cm-1": 227, "symmetry": "Ag", "relative_intensity": null, "raman_active": true, "kinetic_energy": "O 78%, P 19%"}, {"frequency_cm-1": 251, "symmetry": "Bg", "relative_intensity": null, "raman_active": true, "kinetic_energy": "O 82%"}, {"frequency_cm-1": 262, "symmetry": "Ag", "relative_intensity": null, "raman_active": true, "kinetic_energy": "O 90%", "motion": "shifts H₂O groups"}, {"frequency_cm-1": 266, "symmetry": "Bg", "relative_intensity": null, "raman_active": true, "kinetic_energy": "O 86%", "motion": "shifts H₂O groups"}, {"frequency_cm-1": 266, "symmetry": "Au (∥ b)", "relative_intensity": 2, "raman_active": false, "kinetic_energy": "O 67%, Ni 22%", "motion": "shifts H₂O groups"}, {"frequency_cm-1": 270, "symmetry": "Au (∥ b)", "relative_intensity": 0, "raman_active": false, "kinetic_energy": "O 57%, Ni 31%"}, {"frequency_cm-1": 273, "symmetry": "Bu (⊥ b)", "relative_intensity": 0, "raman_active": false, "kinetic_energy": "O 80%", "motion": "shifts H₂O groups"}, {"frequency_cm-1": 280, "symmetry": "Bu (⊥ b)", "relative_intensity": 2, "raman_active": false, "kinetic_energy": "O 57%, Ni 29%", "motion": "stretches Ni–O"}, {"frequency_cm-1": 295, "symmetry": "Au (∥ b)", "relative_intensity": 1, "raman_active": false, "kinetic_energy": "O 74%"}, {"frequency_cm-1": 308, "symmetry": "Ag", "relative_intensity": null, "raman_active": true, "kinetic_energy": "O 88%", "motion": "shifts H₂O groups"}, {"frequency_cm-1": 316, "symmetry": "Bu (⊥ b)", "relative_intensity": 1, "raman_active": false, "kinetic_energy": "O 79%", "motion": "shifts H₂O groups"}, {"frequency_cm-1": 317, "symmetry": "Bg", "relative_intensity": null, "raman_active": true, "kinetic_energy": "O 87%"}, {"frequency_cm-1": 321, "symmetry": "Au (∥ b)", "relative_intensity": 0, "raman_active": false, "kinetic_energy": "O 88%"}, {"frequency_cm-1": 347, "symmetry": "Ag", "relative_intensity": null, "raman_active": true, "kinetic_energy": "O 90%", "motion": "shifts H₂O groups"}, {"frequency_cm-1": 362, "symmetry": "Bg", "relative_intensity": null, "raman_active": true, "kinetic_energy": "O 93%", "motion": "bends H₂PO₄ groups"}, {"frequency_cm-1": 372, "symmetry": "Bu (⊥ b)", "relative_intensity": 2, "raman_active": false, "kinetic_energy": "O 90%", "motion": "bends H₂PO₄ groups"}, {"frequency_cm-1": 376, "symmetry": "Ag", "relative_intensity": null, "raman_active": true, "kinetic_energy": "O 90%", "motion": "bends H₂PO₄ groups"}, {"frequency_cm-1": 378, "symmetry": "Au (∥ b)", "relative_intensity": 0, "raman_active": false, "kinetic_energy": "O 87%"}, {"frequency_cm-1": 388, "symmetry": "Au (∥ b)", "relative_intensity": 1, "raman_active": false, "kinetic_energy": "O 69%, Ni 21%", "motion": "stretches Ni–O"}, {"frequency_cm-1": 411, "symmetry": "Bu (⊥ b)", "relative_intensity": 0, "raman_active": false, "kinetic_energy": "O 90%", "motion": "bends H₂PO₄ groups"}, {"frequency_cm-1": 413, "symmetry": "Ag", "relative_intensity": null, "raman_active": true, "kinetic_energy": "O 90%", "motion": "bends H₂PO₄ groups"}, {"frequency_cm-1": 413, "symmetry": "Bg", "relative_intensity": null, "raman_active": true, "kinetic_energy": "O 87%"}, {"frequency_cm-1": 429, "symmetry": "Bu (⊥ b)", "relative_intensity": 1, "raman_active": false, "kinetic_energy": "O 70%, Ni 18%", "motion": "shifts H₂O groups"}, {"frequency_cm-1": 442, "symmetry": "Bg", "relative_intensity": null, "raman_active": true, "kinetic_energy": "O 78%", "motion": "bends H₂PO₄ groups"}, {"frequency_cm-1": 464, "symmetry": "Au (∥ b)", "relative_intensity": 0, "raman_active": false, "kinetic_energy": "O 77%", "motion": "bends H₂PO₄ groups"}, {"frequency_cm-1": 488, "symmetry": "Bg", "relative_intensity": null, "raman_active": true, "kinetic_energy": "O 71%, P 20%", "motion": "bends H₂PO₄ groups"}, {"frequency_cm-1": 489, "symmetry": "Bu (⊥ b)", "relative_intensity": 8, "raman_active": false, "kinetic_energy": "O 62%, P 21%, H 16%", "motion": "bends H₂PO₄ groups"}, {"frequency_cm-1": 497, "symmetry": "Au (∥ b)", "relative_intensity": 0, "raman_active": false, "kinetic_energy": "O 68%, P 28%", "motion": "bends H₂PO₄ groups"}, {"frequency_cm-1": 500, "symmetry": "Ag", "relative_intensity": null, "raman_active": true, "kinetic_energy": "O 70%, P 27%", "motion": "bends H₂PO₄ groups"}, {"frequency_cm-1": 505, "symmetry": "Au (∥ b)", "relative_intensity": 4, "raman_active": false, "kinetic_energy": "O 67%, P 19%", "motion": "bends H₂PO₄ groups"}, {"frequency_cm-1": 519, "symmetry": "Bg", "relative_intensity": null, "raman_active": true, "kinetic_energy": "O 74%, P 19%", "motion": "bends H₂PO₄ groups"}, {"frequency_cm-1": 521, "symmetry": "Ag", "relative_intensity": null, "raman_active": true, "kinetic_energy": "O 69%, P 22%", "motion": "bends H₂PO₄ groups"}, {"frequency_cm-1": 522, "symmetry": "Bu (⊥ b)", "relative_intensity": 6, "raman_active": false, "kinetic_energy": "O 71%, P 20%", "motion": "bends H₂PO₄ groups"}, {"frequency_cm-1": 560, "symmetry": "Bg", "relative_intensity": null, "raman_active": true, "kinetic_energy": "O 81%", "motion": "bends H₂PO₄ groups"}, {"frequency_cm-1": 560, "symmetry": "Au (∥ b)", "relative_intensity": 1, "raman_active": false, "kinetic_energy": "O 79%", "motion": "bends H₂PO₄ groups"}, {"frequency_cm-1": 574, "symmetry": "Bu (⊥ b)", "relative_intensity": 1, "raman_active": false, "kinetic_energy": "O 78%", "motion": "bends H₂PO₄ groups"}, {"frequency_cm-1": 577, "symmetry": "Ag", "relative_intensity": null, "raman_active": true, "kinetic_energy": "O 72%", "motion": "bends H₂PO₄ groups"}, {"frequency_cm-1": 601, "symmetry": "Au (∥ b)", "relative_intensity": 0, "raman_active": false, "kinetic_energy": "H 84%"}, {"frequency_cm-1": 621, "symmetry": "Ag", "relative_intensity": null, "raman_active": true, "kinetic_energy": "H 84%", "motion": "turns H₂O groups"}, {"frequency_cm-1": 621, "symmetry": "Bu (⊥ b)", "relative_intensity": 0, "raman_active": false, "kinetic_energy": "H 81%", "motion": "turns H₂O groups"}, {"frequency_cm-1": 629, "symmetry": "Bg", "relative_intensity": null, "raman_active": true, "kinetic_energy": "H 83%, O 15%", "motion": "turns H₂O groups"}, {"frequency_cm-1": 711, "symmetry": "Ag", "relative_intensity": null, "raman_active": true, "kinetic_energy": "H 92%", "motion": "turns H₂O groups"}, {"frequency_cm-1": 719, "symmetry": "Bg", "relative_intensity": null, "raman_active": true, "kinetic_energy": "H 95%", "motion": "turns H₂O groups"}, {"frequency_cm-1": 729, "symmetry": "Au (∥ b)", "relative_intensity": 2, "raman_active": false, "kinetic_energy": "H 89%", "motion": "turns H₂O groups"}, {"frequency_cm-1": 742, "symmetry": "Bu (⊥ b)", "relative_intensity": 0, "raman_active": false, "kinetic_energy": "H 92%", "motion": "turns H₂O groups"}, {"frequency_cm-1": 888, "symmetry": "Ag", "relative_intensity": null, "raman_active": true, "kinetic_energy": "O 67%, H 26%", "motion": "stretches P–O symmetrically"}, {"frequency_cm-1": 890, "symmetry": "Bu (⊥ b)", "relative_intensity": 0, "raman_active": false, "kinetic_energy": "O 73%, H 19%", "motion": "stretches P–O symmetrically"}, {"frequency_cm-1": 891, "symmetry": "Au (∥ b)", "relative_intensity": 4, "raman_active": false, "kinetic_energy": "O 74%, H 17%", "motion": "stretches P–O symmetrically"}, {"frequency_cm-1": 891, "symmetry": "Bg", "relative_intensity": null, "raman_active": true, "kinetic_energy": "O 77%", "motion": "stretches P–O symmetrically"}, {"frequency_cm-1": 911, "symmetry": "Au (∥ b)", "relative_intensity": 3, "raman_active": false, "kinetic_energy": "H 85%"}, {"frequency_cm-1": 923, "symmetry": "Bu (⊥ b)", "relative_intensity": 7, "raman_active": false, "kinetic_energy": "H 93%", "motion": "bends H₂PO₄ groups"}, {"frequency_cm-1": 933, "symmetry": "Ag", "relative_intensity": null, "raman_active": true, "kinetic_energy": "H 83%", "motion": "bends H₂PO₄ groups"}, {"frequency_cm-1": 937, "symmetry": "Bg", "relative_intensity": null, "raman_active": true, "kinetic_energy": "H 85%", "motion": "bends H₂PO₄ groups"}, {"frequency_cm-1": 942, "symmetry": "Bu (⊥ b)", "relative_intensity": 6, "raman_active": false, "kinetic_energy": "H 78%"}, {"frequency_cm-1": 957, "symmetry": "Au (∥ b)", "relative_intensity": 0, "raman_active": false, "kinetic_energy": "H 73%, O 19%"}, {"frequency_cm-1": 961, "symmetry": "Bu (⊥ b)", "relative_intensity": 13, "raman_active": false, "kinetic_energy": "O 47%, P 28%, H 25%", "motion": "stretches P–O antisymmetrically"}, {"frequency_cm-1": 965, "symmetry": "Ag", "relative_intensity": null, "raman_active": true, "kinetic_energy": "O 39%, H 35%, P 26%", "motion": "stretches P–O antisymmetrically"}, {"frequency_cm-1": 970, "symmetry": "Au (∥ b)", "relative_intensity": 0, "raman_active": false, "kinetic_energy": "H 46%, O 30%, P 24%"}, {"frequency_cm-1": 977, "symmetry": "Bu (⊥ b)", "relative_intensity": 5, "raman_active": false, "kinetic_energy": "H 65%, O 27%"}, {"frequency_cm-1": 982, "symmetry": "Bg", "relative_intensity": null, "raman_active": true, "kinetic_energy": "H 91%"}, {"frequency_cm-1": 984, "symmetry": "Ag", "relative_intensity": null, "raman_active": true, "kinetic_energy": "H 51%, O 36%"}, {"frequency_cm-1": 989, "symmetry": "Bg", "relative_intensity": null, "raman_active": true, "kinetic_energy": "O 59%, P 36%", "motion": "stretches P–O antisymmetrically"}, {"frequency_cm-1": 996, "symmetry": "Au (∥ b)", "relative_intensity": 0, "raman_active": false, "kinetic_energy": "H 64%, O 25%"}, {"frequency_cm-1": 997, "symmetry": "Bg", "relative_intensity": null, "raman_active": true, "kinetic_energy": "H 86%", "motion": "turns H₂O groups"}, {"frequency_cm-1": 1003, "symmetry": "Ag", "relative_intensity": null, "raman_active": true, "kinetic_energy": "H 87%", "motion": "turns H₂O groups"}, {"frequency_cm-1": 1036, "symmetry": "Bu (⊥ b)", "relative_intensity": 28, "raman_active": false, "kinetic_energy": "O 60%, P 24%, H 16%", "motion": "stretches P–O symmetrically"}, {"frequency_cm-1": 1053, "symmetry": "Ag", "relative_intensity": null, "raman_active": true, "kinetic_energy": "O 58%, P 25%, H 17%", "motion": "stretches P–O symmetrically"}, {"frequency_cm-1": 1067, "symmetry": "Au (∥ b)", "relative_intensity": 19, "raman_active": false, "kinetic_energy": "O 60%, P 31%", "motion": "stretches P–O"}, {"frequency_cm-1": 1103, "symmetry": "Au (∥ b)", "relative_intensity": 2, "raman_active": false, "kinetic_energy": "O 52%, P 26%, H 22%", "motion": "stretches P–O antisymmetrically"}, {"frequency_cm-1": 1108, "symmetry": "Bg", "relative_intensity": null, "raman_active": true, "kinetic_energy": "O 54%, P 27%, H 19%", "motion": "stretches P–O symmetrically"}, {"frequency_cm-1": 1110, "symmetry": "Ag", "relative_intensity": null, "raman_active": true, "kinetic_energy": "O 54%, P 43%", "motion": "stretches P–O antisymmetrically"}, {"frequency_cm-1": 1122, "symmetry": "Bg", "relative_intensity": null, "raman_active": true, "kinetic_energy": "O 46%, H 31%, P 23%", "motion": "stretches P–O antisymmetrically"}, {"frequency_cm-1": 1126, "symmetry": "Bu (⊥ b)", "relative_intensity": 15, "raman_active": false, "kinetic_energy": "O 53%, P 43%", "motion": "stretches P–O antisymmetrically"}, {"frequency_cm-1": 1202, "symmetry": "Au (∥ b)", "relative_intensity": 0, "raman_active": false, "kinetic_energy": "H 84%", "motion": "bends H₂PO₄ groups"}, {"frequency_cm-1": 1205, "symmetry": "Ag", "relative_intensity": null, "raman_active": true, "kinetic_energy": "H 88%", "motion": "bends H₂PO₄ groups"}, {"frequency_cm-1": 1206, "symmetry": "Bu (⊥ b)", "relative_intensity": 5, "raman_active": false, "kinetic_energy": "H 86%", "motion": "bends H₂PO₄ groups"}, {"frequency_cm-1": 1211, "symmetry": "Bg", "relative_intensity": null, "raman_active": true, "kinetic_energy": "H 79%", "motion": "bends H₂PO₄ groups"}, {"frequency_cm-1": 1234, "symmetry": "Bu (⊥ b)", "relative_intensity": 3, "raman_active": false, "kinetic_energy": "H 85%", "motion": "bends H₂PO₄ groups"}, {"frequency_cm-1": 1240, "symmetry": "Ag", "relative_intensity": null, "raman_active": true, "kinetic_energy": "H 83%, O 16%", "motion": "bends H₂PO₄ groups"}, {"frequency_cm-1": 1292, "symmetry": "Au (∥ b)", "relative_intensity": 14, "raman_active": false, "kinetic_energy": "H 73%", "motion": "bends H₂PO₄ groups"}, {"frequency_cm-1": 1339, "symmetry": "Bg", "relative_intensity": null, "raman_active": true, "kinetic_energy": "H 63%, O 19%, P 18%", "motion": "bends H₂PO₄ groups"}, {"frequency_cm-1": 1670, "symmetry": "Bg", "relative_intensity": null, "raman_active": true, "kinetic_energy": "H 93%", "motion": "bends H₂O groups"}, {"frequency_cm-1": 1674, "symmetry": "Ag", "relative_intensity": null, "raman_active": true, "kinetic_energy": "H 93%", "motion": "bends H₂O groups"}, {"frequency_cm-1": 1675, "symmetry": "Bu (⊥ b)", "relative_intensity": 10, "raman_active": false, "kinetic_energy": "H 93%", "motion": "bends H₂O groups"}, {"frequency_cm-1": 1677, "symmetry": "Au (∥ b)", "relative_intensity": 2, "raman_active": false, "kinetic_energy": "H 93%", "motion": "bends H₂O groups"}, {"frequency_cm-1": 2768, "symmetry": "Bu (⊥ b)", "relative_intensity": 90, "raman_active": false, "kinetic_energy": "H 93%", "motion": "stretches O–H"}, {"frequency_cm-1": 2772, "symmetry": "Ag", "relative_intensity": null, "raman_active": true, "kinetic_energy": "H 93%", "motion": "stretches O–H"}, {"frequency_cm-1": 2830, "symmetry": "Au (∥ b)", "relative_intensity": 37, "raman_active": false, "kinetic_energy": "H 93%", "motion": "stretches O–H"}, {"frequency_cm-1": 2848, "symmetry": "Bg", "relative_intensity": null, "raman_active": true, "kinetic_energy": "H 93%", "motion": "stretches O–H"}, {"frequency_cm-1": 3035, "symmetry": "Ag", "relative_intensity": null, "raman_active": true, "kinetic_energy": "H 94%", "motion": "stretches O–H"}, {"frequency_cm-1": 3036, "symmetry": "Bu (⊥ b)", "relative_intensity": 100, "raman_active": false, "kinetic_energy": "H 94%", "motion": "stretches O–H"}, {"frequency_cm-1": 3064, "symmetry": "Bg", "relative_intensity": null, "raman_active": true, "kinetic_energy": "H 94%", "motion": "stretches O–H"}, {"frequency_cm-1": 3078, "symmetry": "Au (∥ b)", "relative_intensity": 0, "raman_active": false, "kinetic_energy": "H 94%", "motion": "stretches O–H"}, {"frequency_cm-1": 3154, "symmetry": "Ag", "relative_intensity": null, "raman_active": true, "kinetic_energy": "H 93%", "motion": "stretches O–H antisymmetrically"}, {"frequency_cm-1": 3159, "symmetry": "Bg", "relative_intensity": null, "raman_active": true, "kinetic_energy": "H 93%", "motion": "stretches O–H"}, {"frequency_cm-1": 3166, "symmetry": "Au (∥ b)", "relative_intensity": 43, "raman_active": false, "kinetic_energy": "H 93%", "motion": "stretches O–H"}, {"frequency_cm-1": 3206, "symmetry": "Bu (⊥ b)", "relative_intensity": 34, "raman_active": false, "kinetic_energy": "H 94%", "motion": "stretches O–H"}, {"frequency_cm-1": 3361, "symmetry": "Au (∥ b)", "relative_intensity": 16, "raman_active": false, "kinetic_energy": "H 95%", "motion": "stretches O–H"}, {"frequency_cm-1": 3367, "symmetry": "Ag", "relative_intensity": null, "raman_active": true, "kinetic_energy": "H 95%", "motion": "stretches O–H"}, {"frequency_cm-1": 3378, "symmetry": "Bu (⊥ b)", "relative_intensity": 28, "raman_active": false, "kinetic_energy": "H 94%", "motion": "stretches O–H"}, {"frequency_cm-1": 3384, "symmetry": "Bg", "relative_intensity": null, "raman_active": true, "kinetic_energy": "H 95%", "motion": "stretches O–H"}]}, "structure": {"cell": {"a": 5.211, "b": 9.792, "c": 8.569, "beta": 124.29}, "sites": [["Ni", "2a", 0, 0, 0], ["H", "4e", 0.1199, 0.2209, 0.5095], ["H", "4e", 0.4126, 0.5755, 0.3393], ["H", "4e", 0.4244, 0.0487, 0.7323], ["H", "4e", 0.4641, 0.611, 0.1017], ["P", "4e", 0.0986, 0.7156, 0.8387], ["O", "4e", 0.0127, 0.1678, 0.8578], ["O", "4e", 0.1325, 0.6306, 0.3631], ["O", "4e", 0.1393, 0.1651, 0.6154], ["O", "4e", 0.4167, 0.6431, 0.9777], ["O", "4e", 0.462, 0.0363, 0.2047]], "relaxed_in": "r²SCAN+U+rVV10 (U = 2.4 eV on Ni)", "starting_structure": "a calculated one from the Materials Project"}, "ground_state": {"method": "r²SCAN+U+rVV10", "program": "dft", "energy_above_hull_meV_per_atom": 0, "magnetic_order": "antiferromagnetic"}, "notes_on_the_results": {"notes": ["The second strongest line, at 2768 cm⁻¹, is 90% as strong as the strongest, so a small error could make them change places.", "The Born charges, as means over directions and each element's atoms, are 2.18 for Ni, 0.74 for H, 3.42 for P and −1.50 for O. A line's dipole needn't follow from the mean Born charges, since their principal values run from 0.30 to 1.76 for H and from −2.65 to −0.80 for O.", "A proton lies in a short hydrogen bond, which harmonic vibrations describe poorly."]}, "run_times": {"this_property": ["r²SCAN+U+rVV10 finite-difference Γ-point phonons with their ground state (42 atoms, 36 k-points, spin-polarised): 29 min on 16 vCPUs (AMD EPYC).", "r²SCAN+U+rVV10 single point with Berry-phase polarisation, 64 runs (42 atoms, 60 k-points, spin-polarised): 20 to 41 s each on 16 vCPUs (AMD EPYC), summing to 34 min.", "HSE06 single point (42 atoms, 8 k-points, spin-polarised): 34 s on 16 vCPUs (AMD EPYC).", "HSE06 DFPT permittivity and Born charges with their ground state (42 atoms, 8 k-points, further k-points of its own for the field's response, spin-polarised): 4.8 min on 32 vCPUs (AMD EPYC).", "Together these used 20 vCPU-hours."]}}